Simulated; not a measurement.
{"material": "amorphous SiO₂/largely crystalline HfO₂ with an oxide layer of Eu, at 3.6×10¹⁴ cations/cm²", "family": "thinner and thicker dipole layers between amorphous silica and largely crystalline hafnia", "design": {"dopant": "Eu", "codopant": null, "share": 50, "cations": 4}, "added_cations_1e14_per_cm2": {"Eu": 3.63}, "method": "Learned potentials made this structure. NEP89 quenched the two films, and PET-MAD relaxed them, and then, with every mass set to 25 u, melted the middle of the stack at 5000 K, held it at 3200 K for 4.5 ps, cooled it to 1400 K in 9 ps and then to 100 K, and relaxed it. r²SCAN in VASP at 420 eV (PAW, Γ point, dipole correction) then relaxed it for up to 12 steps, towards 0.12 eV/Å. Atoms tagged 0 stayed where the potentials put them, and those tagged 2 moved as one body. A threshold shift is the vacuum step of a blank, which is the same stack with a layer of HfO₂, less this stack's. The learned potential is poor for open 4f shells, so it melted Y in place of Eu, and only the DFT relaxation tells the two apart. There Eu is trivalent, with its 4f electrons held in the core, so their levels are left out of the gap. Our DFT code has no PAW file of Eu, Gd or Yb with 4f in the core, so VASP calculated these cells. The undoped ones are our DFT code's. The blank's layer has as many cations as this one. What HSE06 adds to the blank is taken from a blank with eight. No cell was tested for whether bonds still join the silica to the hafnia.", "check_against_measurements": "At this dose the method failed its check. With La, Al and Y, mean shifts from the blank were 0.165 V off, where predicting no shift gives 0.166, though the three came out in the measured order. From the stack with no layer, which wasn't the check's zero, they were 0.05 V off. The measured values were interpolated or scaled from other doses, and the other elements and quantities are unchecked at this one. No measured shift was compared for Eu.", "limits": "There is no silicon channel, gate metal or fixed charge, and the layer was put at the interface by hand. The potentials have no explicit long-range electrostatics. PET-MAD's energies favour large dipoles more than r²SCAN's do, so it probably exaggerates differences between layers. The slab's free faces can set its gap. The melt's height is fixed by an assumed volume for each oxide, which the added thickness mostly repeats.", "note": "This is one small glass. Its step scatters from glass to glass by 0.6 to 1.2 V, depending on the layer, so only the mean of many is a prediction. A state's shares are of its weight inside VASP's PAW spheres, and another division would give other shares.", "zero_of_the_shifts": "The blank only adds HfO₂ to HfO₂, which should shift nothing, yet its vacuum step lies 0.21 ± 0.05 V from that of the stack with no layer, for an unknown cause. So the zero of these shifts is unsure by about that much, and those from the blank were mostly more negative than the measured ones.", "threshold_shift_of_all_cells_V": {"mean": -0.26, "standard_error": 0.078, "cells": 127, "mean_from_the_stack_with_no_layer": -0.049}, "r2SCAN": {"vacuum_step_hafnia_less_silica_eV": -0.182, "slab_gap_eV": 4.332, "highest_filled_state_shares": {"O": 0.94, "Si": 0.0, "Hf": 0.06, "Eu": 0.0}, "lowest_empty_state_shares": {"O": 0.41, "Si": 0.31, "Hf": 0.03, "Eu": 0.25}, "threshold_shift_V": -1.005, "largest_force_left_eV_per_angstrom": 0.19, "dopants": {"Eu": {"effective_coordination_number": 5.15, "oxygen_bond_angstrom": 2.296, "share_of_its_oxygens_on_Si": 0.75, "share_of_its_oxygens_on_Hf": 0.56}}, "Si_O_Si_bridges": 36, "oxygens_on_one_Si": 24, "O_O_bonds": 0}, "structure_from_the_learned_potentials": {"cell_angstrom": [10.5, 10.5, 28.0], "elements": "O O O O O O Si O O O O O Si Si O O Si O O Si O O Si Si O O O Si O Si Si O O O O O Si O O O Si O O Si Si Si O Si Si Si Si Si O O Si Si O O O O O Si O O Si O O O O O O O Hf O Hf Hf O Hf Hf Hf O Hf O O O O O O O Hf Hf O Hf Hf O O O O Hf O O O Hf O O O O Hf O O O O O Hf O O O Hf Hf Hf O Hf O O O Hf Hf O O O O O O O O O O Hf Hf O O O Hf O Eu Eu O O O Eu O Eu O O", "tags": "1101110100001111010000111111010101100110101000101111100111111001100000012111212122221221212121112122112121121112211121111222212211221222212111221111111111", "positions_angstrom": [[6.637, 0.508, 10.91], [4.584, 1.575, 12.807], [5.738, 10.232, 6.321], [6.332, 9.753, 13.253], [4.55, 6.446, 11.465], [8.575, 9.426, 11.918], [6.43, 6.566, 7.549], [6.39, 7.951, 10.698], [1.25, 0.537, 7.434], [0.655, 1.933, 5.314], [3.642, 8.702, 6.759], [6.142, 5.999, 9.071], [4.899, 3.173, 12.66], [5.236, 7.041, 10.096], [10.027, 1.386, 9.105], [0.613, 1.469, 14.319], [0.728, 7.141, 7.95], [2.23, 1.968, 9.446], [9.621, 7.134, 5.404], [8.644, 1.46, 8.288], [10.139, 5.967, 7.708], [3.02, 0.403, 5.641], [4.5, 7.008, 13.023], [5.55, 0.501, 17.044], [9.993, 7.676, 16.675], [0.449, 0.573, 11.533], [5.898, 6.909, 13.885], [2.497, 4.925, 12.866], [0.461, 9.756, 5.208], [1.34, 0.038, 14.386], [0.999, 1.764, 8.471], [8.043, 5.175, 12.877], [2.16, 6.698, 7.298], [1.028, 7.154, 9.512], [6.219, 3.225, 11.471], [4.944, 6.432, 6.835], [1.363, 0.512, 5.818], [7.548, 2.395, 9.292], [5.364, 10.475, 15.495], [7.773, 0.113, 8.062], [3.502, 0.963, 9.585], [8.379, 9.39, 5.892], [7.509, 4.859, 15.529], [7.14, 9.61, 6.949], [4.124, 10.233, 6.698], [3.674, 7.267, 7.47], [4.748, 1.92, 9.945], [10.28, 2.947, 6.298], [0.668, 6.958, 11.077], [9.549, 8.65, 15.41], [1.611, 9.98, 11.544], [6.303, 1.972, 10.372], [1.574, 5.815, 11.829], [0.056, 8.493, 7.355], [9.87, 8.713, 5.902], [7.419, 10.462, 12.24], [8.52, 9.82, 15.952], [1.095, 8.451, 11.622], [4.009, 8.52, 13.195], [8.655, 9.498, 18.778], [8.075, 1.289, 12.882], [9.252, 5.818, 6.351], [8.962, 2.128, 6.836], [0.332, 9.312, 14.667], [8.584, 4.658, 14.305], [9.746, 4.379, 5.708], [3.961, 7.389, 9.065], [6.796, 8.162, 7.612], [7.65, 5.815, 6.757], [4.055, 0.388, 8.192], [0.745, 3.134, 7.614], [2.907, 10.28, 10.557], [5.294, 6.774, 21.261], [5.206, 3.99, 17.673], [9.891, 1.896, 12.641], [8.823, 5.781, 16.948], [5.294, 2.89, 22.735], [7.074, 8.141, 18.681], [3.544, 4.186, 22.365], [4.335, 10.398, 13.763], [1.794, 2.891, 22.737], [7.045, 9.437, 22.362], [0.044, 0.407, 20.976], [7.044, 2.936, 20.78], [7.179, 7.136, 16.922], [5.297, 8.142, 22.732], [5.294, 0.082, 22.787], [9.584, 6.544, 11.152], [3.542, 2.935, 20.78], [0.538, 3.514, 15.525], [3.544, 9.436, 22.362], [0.364, 10.058, 17.67], [7.042, 4.186, 22.364], [0.542, 3.261, 18.641], [3.038, 9.428, 17.99], [8.031, 4.512, 18.224], [3.544, 0.408, 20.973], [9.85, 5.379, 15.065], [8.792, 6.772, 21.263], [0.048, 8.187, 20.776], [1.848, 1.617, 19.105], [8.716, 1.866, 19.121], [0.044, 9.434, 22.364], [2.136, 4.274, 19.035], [3.545, 5.659, 20.975], [10.247, 2.046, 16.945], [4.143, 1.267, 17.294], [1.794, 6.772, 21.26], [0.057, 4.634, 17.257], [3.45, 5.973, 13.728], [4.106, 6.858, 16.648], [8.795, 8.141, 22.733], [8.794, 0.083, 22.792], [6.933, 2.975, 18.656], [1.648, 4.118, 13.974], [5.279, 1.946, 19.287], [0.045, 2.934, 20.783], [8.987, 0.592, 17.536], [10.454, 8.288, 18.648], [3.638, 3.038, 18.515], [9.304, 3.183, 14.253], [5.295, 1.523, 21.262], [3.545, 8.185, 20.778], [1.794, 5.332, 22.788], [5.294, 5.332, 22.789], [3.542, 7.597, 18.348], [1.794, 1.522, 21.264], [8.796, 2.892, 22.737], [5.353, 7.127, 19.181], [6.928, 1.428, 17.187], [8.79, 5.332, 22.791], [7.043, 5.658, 20.975], [1.645, 7.17, 19.013], [7.048, 8.187, 20.777], [1.794, 8.141, 22.731], [7.047, 0.41, 20.974], [1.795, 0.082, 22.79], [2.162, 0.539, 17.362], [0.043, 4.186, 22.366], [2.113, 2.822, 16.863], [5.972, 9.566, 17.721], [8.881, 6.951, 19.011], [8.796, 1.524, 21.265], [0.042, 5.659, 20.977], [8.349, 4.57, 10.84], [6.571, 8.554, 15.342], [2.251, 10.302, 13.037], [9.81, 3.314, 11.333], [8.544, 7.847, 14.438], [7.841, 7.522, 12.323], [3.526, 3.894, 12.095], [5.272, 5.203, 15.702], [5.32, 3.807, 14.047], [2.615, 0.092, 15.369]]}, "structure_after_r2SCAN": {"cell_angstrom": [10.5, 10.5, 28.0], "elements": "O O O O O O Si O O O O O Si Si O O Si O O Si O O Si Si O O O Si O Si Si O O O O O Si O O O Si O O Si Si Si O Si Si Si Si Si O O Si Si O O O O O Si O O Si O O O O O O O Hf O Hf Hf O Hf Hf Hf O Hf O O O O O O O Hf Hf O Hf Hf O O O O Hf O O O Hf O O O O Hf O O O O O Hf O O O Hf Hf Hf O Hf O O O Hf Hf O O O O O O O O O O Hf Hf O O O Hf O Eu Eu O O O Eu O Eu O O", "tags": "1101110100001111010000111111010101100110101000101111100111111001100000012111212122221221212121112122112121121112211121111222212211221222212111221111111111", "positions_angstrom": [[6.763, 0.682, 10.861], [4.814, 1.768, 12.725], [5.738, 10.232, 6.321], [6.614, 9.934, 13.161], [4.623, 6.692, 11.498], [8.769, 9.602, 11.689], [6.43, 6.566, 7.549], [6.506, 8.026, 10.583], [1.25, 0.537, 7.434], [0.655, 1.933, 5.314], [3.642, 8.702, 6.759], [6.142, 5.999, 9.071], [5.158, 3.354, 12.59], [5.298, 7.125, 10.067], [10.033, 1.37, 9.108], [0.984, 1.665, 14.29], [0.728, 7.141, 7.95], [2.266, 2.003, 9.401], [9.621, 7.134, 5.404], [8.644, 1.46, 8.288], [10.139, 5.967, 7.708], [3.02, 0.403, 5.641], [4.729, 7.188, 13.063], [6.055, 0.858, 16.952], [10.455, 7.958, 16.571], [0.682, 0.696, 11.59], [6.192, 7.0, 13.78], [2.784, 5.11, 12.802], [0.461, 9.756, 5.208], [1.719, 0.239, 14.341], [0.999, 1.764, 8.471], [8.298, 5.24, 12.871], [2.16, 6.698, 7.298], [1.088, 7.235, 9.489], [6.391, 3.387, 11.362], [4.944, 6.432, 6.835], [1.363, 0.512, 5.818], [7.611, 2.482, 9.193], [5.792, 10.808, 15.418], [7.773, 0.113, 8.062], [3.591, 1.072, 9.553], [8.379, 9.39, 5.892], [7.88, 5.106, 15.536], [7.14, 9.61, 6.949], [4.124, 10.233, 6.698], [3.674, 7.267, 7.47], [4.841, 2.054, 9.838], [10.28, 2.947, 6.298], [0.874, 7.088, 11.082], [9.893, 8.902, 15.324], [1.84, 10.099, 11.562], [6.391, 2.118, 10.29], [1.832, 5.979, 11.797], [0.056, 8.493, 7.355], [9.87, 8.713, 5.902], [7.667, 10.654, 12.119], [8.965, 10.123, 15.899], [1.329, 8.571, 11.607], [4.341, 8.697, 13.421], [9.245, 9.841, 18.686], [8.367, 1.473, 12.741], [9.252, 5.818, 6.351], [8.962, 2.128, 6.836], [0.702, 9.519, 14.567], [8.908, 4.81, 14.294], [9.746, 4.379, 5.708], [3.961, 7.389, 9.065], [6.796, 8.162, 7.612], [7.65, 5.815, 6.757], [4.055, 0.388, 8.192], [0.745, 3.134, 7.614], [3.096, 10.377, 10.541], [5.895, 7.153, 21.127], [5.754, 4.346, 17.661], [10.198, 2.077, 12.667], [9.309, 6.087, 16.858], [5.894, 3.269, 22.6], [7.655, 8.518, 18.588], [4.145, 4.565, 22.23], [4.682, 10.622, 13.749], [2.395, 3.27, 22.603], [7.646, 9.816, 22.228], [0.645, 0.787, 20.842], [7.645, 3.316, 20.646], [7.752, 7.457, 16.903], [5.898, 8.522, 22.598], [5.895, 0.462, 22.652], [9.807, 6.654, 11.203], [4.143, 3.315, 20.645], [0.947, 3.756, 15.473], [4.145, 9.816, 22.228], [0.913, 10.362, 17.529], [7.643, 4.566, 22.23], [1.11, 3.658, 18.544], [3.6, 9.912, 17.932], [8.652, 4.803, 18.171], [4.145, 0.788, 20.838], [10.205, 5.578, 14.956], [9.393, 7.152, 21.128], [0.648, 8.566, 20.642], [2.415, 2.008, 18.996], [9.253, 2.172, 18.998], [0.645, 9.813, 22.229], [2.708, 4.641, 18.908], [4.146, 6.038, 20.841], [10.845, 2.323, 16.916], [4.654, 1.678, 17.17], [2.395, 7.152, 21.126], [0.591, 4.97, 17.128], [3.689, 6.128, 13.765], [4.845, 7.455, 16.505], [9.396, 8.521, 22.599], [9.395, 0.462, 22.657], [7.508, 3.29, 18.55], [1.935, 4.227, 13.834], [5.864, 2.25, 19.157], [0.646, 3.313, 20.648], [9.523, 0.882, 17.43], [11.024, 8.608, 18.509], [4.207, 3.364, 18.46], [9.623, 3.328, 14.296], [5.896, 1.902, 21.127], [4.146, 8.565, 20.643], [2.395, 5.711, 22.653], [5.895, 5.712, 22.655], [4.159, 8.114, 18.258], [2.395, 1.902, 21.13], [9.396, 3.271, 22.603], [5.934, 7.514, 19.072], [7.457, 1.756, 17.069], [9.391, 5.712, 22.656], [7.644, 6.038, 20.84], [2.277, 7.589, 18.848], [7.649, 8.566, 20.642], [2.395, 8.52, 22.597], [7.648, 0.79, 20.84], [2.396, 0.461, 22.655], [2.641, 0.962, 17.241], [0.644, 4.566, 22.232], [2.634, 3.192, 16.731], [6.461, 9.916, 17.663], [9.461, 7.302, 18.926], [9.397, 1.903, 21.131], [0.643, 6.038, 20.842], [8.588, 4.673, 10.802], [6.731, 8.688, 15.358], [2.595, 10.447, 12.987], [10.127, 3.436, 11.307], [8.859, 8.09, 14.387], [8.03, 7.696, 12.27], [3.826, 4.121, 12.01], [5.626, 5.391, 15.63], [5.64, 3.971, 13.963], [3.03, 0.344, 15.29]]}, "run_times": ["melt and quench of 2 cells with the learned potential PET-MAD, 64 runs (154 atoms): 1,886 to 5,614 s each on 4 vCPUs (AMD EPYC, Intel Xeon).", "r²SCAN relaxation in VASP, 127 runs (154 atoms): 874 to 3,984 s each on 16 vCPUs (AMD EPYC, Intel Xeon).", "HSE06 single point in VASP, 4 runs (154 atoms): 1,485 to 1,872 s each on 16 vCPUs (AMD EPYC, Intel Xeon)."]}